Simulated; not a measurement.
{"material": "anatase TiO₂, as a (001) film strained 50% of the way to the lattice of CaRuO₃", "wanted": "its permittivity, soft modes and gap, as a capacitor's dielectric", "series": ["anatase TiO₂, as a (001) film strained 50% of the way to the lattice of an electrode: the electrode changes", "anatase TiO₂, as a (001) film strained towards the lattice of CaRuO₃: the share of the misfit changes"], "method": "Plane-wave PAW DFT in VASP 6.6.1 (a patched build, r10), at 0 K and without spin, in a neutral periodic cell, Ti₈O₁₆. It has a cutoff of 600 eV, mostly the GW potentials, a correction for Pulay stress, and 8 k-points, moved a quarter of a step off Γ. The learned potential PET-MAD searched for distortions from 33 shaken starts, and PBEsol relaxed its lowest minimum. Each functional relaxed the atoms and the lattice itself, and went on downhill wherever a vibration at Γ was unstable, alone or with a strain, whose stiffness was taken from the learned potential. So only distortions with this cell's period were tried. The film is a bulk cell with no surfaces, which can stretch and shear out of its plane. Its strain is counted from the stress-free cell's lattice in the same functional, made tetragonal at its own volume, and is positive in tension. The electrode gives only its lattice, which is relaxed in that functional without spin. The misfit is between the two crystals' lattices, each averaged to its ideal phase's symmetry. Force constants are by central differences: along all 69 directions in PBEsol, and along the soft and polar ones (15 in r²SCAN+rVV10 and 15 in the LDA) in the others, with PBEsol's between the rest. Optical permittivities and Born charges are by perturbation theory, which VASP doesn't have for meta-GGAs. So each permittivity that is labelled r²SCAN+rVV10 has that functional's structure and forces, but PBEsol's optical part and Born charges on that structure. For fields of 1 MV/cm, the atoms are relaxed at fixed strain under the field's forces on their zero-field Born charges, with the symmetry that the field leaves. Gaps are on a finer mesh through Γ. A hybrid's is for the r²SCAN+rVV10 structure, as PBEsol's gap there plus the hybrid's change from it on a coarse mesh. The dielectric-dependent hybrid is PBE0 with its share of exact exchange set to 1 over PBEsol's mean optical permittivity there.", "definitions": "Permittivities are relative and at fixed strain, for one domain with classical ions at 0 K, and have no part from moving walls, hopping defects or carriers. a, b and c are the conventional axes of the ideal anatase structure, as this cell deforms them. Where it shears them, values along a, b and c are along the three perpendicular directions that lie nearest to them. A mean is a third of the trace. A numerical range is for every force constant being 0.1 eV/Å² stiffer or softer, and a permittivity is given as over a value where a direction that carries a dipole is too flat to resolve. The permittivity between two fields is the change in electric displacement over the change in field, each applied to the relaxed cell. An axis's soft mode is the lowest transverse vibration that gives at least a tenth of the ions' permittivity along it, or else the one that gives most. Where several give about a tenth, a slight change in the forces can change which that is. Even with no strain, a film's plane can split equal vibrations, and so their share. A negative frequency is an imaginary one. A polar distortion is one that allows a polarisation which the ions on their ideal sites wouldn't, and may be only a dopant's off-centring. Shifts are from the nearest ideal sites, less the anions' mean shift. Their polarisation has no part from the electrons, and includes that of the atoms that move around a dopant or vacancy, which isn't ferroelectricity. Space groups hold within 0.012 Å, and coordinations are Hoppe's effective ones. A cell's framework is the bonds of the cations on Ti's sites, up to 1.3 times each one's mean length. The cell counts as its phase while it keeps most of the ideal framework's bonds, gains few others, and keeps roughly its shape, so it may be tilted, distorted, or rebuilt around a dopant.", "known_errors": ["Against measurements, where the first method is judged by marks that were set beforehand. In these checks alone, a cell with any polar distortion counts as having a 1/ε of 0, since none of the measured crystals is ferroelectric.", "1/ε of rutile, anatase, SnO₂ and GeO₂ at room temperature, in r²SCAN+rVV10, PBEsol and the LDA: 7 values are off by a mean 27%, 31% and 21%, or with signs −23%, −31% and −19% (mark 20%). That misses.", "1/ε of rutile, titanates and BaZrO₃ under 50 K, in r²SCAN+rVV10, PBEsol and the LDA: 6 values are off by a mean 32%, 49% and 31%, or with signs −27%, −49% and −2.7% (mark 20%). That misses.", "1/ε between undoped oxides or their axes, in r²SCAN+rVV10, PBEsol and the LDA: 20 changes are off by 23%, 24% and 26% of their mean size (mark 50%); the sign is right in 20, 20 and 20 of 20 (mark 80%). That passes. Scored again afterwards, with each polar cell's own permittivity: 20 changes are off by 24%, 26% and 26% of their mean size; the sign is right in 20, 19 and 20 of 20.", "Anatase's soft mode under strain, with no measurement on strained rutile, in r²SCAN+rVV10, PBEsol and the LDA: 3 changes are off by 113%, 121% and 62% of their mean size (mark 50%); the sign is right in 3, 3 and 3 of 3 (mark 100%). That misses.", "SrTiO₃'s permittivity between ±1 MV/cm at room temperature, from a fit that is probably extrapolated, and which of two directions in rutile a field lowers more, in r²SCAN+rVV10, PBEsol and the LDA: 1 value is off by 39%, 54% and 17%, or with signs 39%, 54% and 17% (mark 30%); the sign is right in 1, 1 and 1 of 1 (mark 100%). That misses.", "Undoped oxides' soft modes at room temperature, in r²SCAN+rVV10, PBEsol and the LDA: 11 values are off by a mean 17%, 27% and 15%, or with signs −14%, −27% and −9% (mark 15%). That misses.", "Lattice constants from rutile to RuO₂, IrO₂ and SnO₂, in r²SCAN+rVV10, PBEsol and the LDA: 6 changes are off by 10%, 17% and 16% of their mean size (mark 20%); the sign is right in 6, 6 and 6 of 6 (mark 100%). That passes.", "Undoped oxides' lattice constants at room temperature, in r²SCAN+rVV10, PBEsol and the LDA: 12 values are off by a mean 0.2%, 0.3% and 1.2%, or with signs −0.2%, −0.3% and −1.2% (mark 0.5%). That passes.", "Undoped oxides' optical permittivity, which for the first method is PBEsol's on its structure, in r²SCAN+rVV10, PBEsol and the LDA: 7 values are off by a mean 15%, 16% and 15%, or with signs 15%, 16% and 15% (mark 10%). That misses.", "Undoped oxides' gaps, mostly optical ones, in HSE06, the dielectric-dependent hybrid, r²SCAN+rVV10, PBEsol and the LDA: 18 values are off by a mean 8%, 6%, 29%, 42% and 40%, or with signs −2.6%, 3.0%, −29%, −42% and −40% (mark 10%); 11 changes are off by 38%, 20%, 38%, 48% and 43% of their mean size (mark 50%); the sign is right in 10, 11, 10, 9 and 10 of 11 (mark 80%). That passes.", "A ferroelectric cell's permittivity is that of one frozen domain. So a dopant or strain that makes it more polar can lower it here, and yet raise it at room temperature, by bringing the Curie point nearer. No such permittivity has a check against measurements.", "A finer k-mesh moved a soft mode's force constant by up to 0.1 eV/Å² in rutile, anatase and SrTiO₃, which is about 3% of a permittivity of 100, and 30% of one of 1,000. Equivalent axes can differ by as much. Four cases were repeated whole on finer meshes, which moved their gaps by under 1%.", "In the first 63 repeats in Quantum ESPRESSO, with other potentials, PBEsol's 1/ε differed by a median 3%. Soft crystals differed more: KTaO₃'s permittivity was about 330 here and 2,500 there, and BaO's 109 and 75.", "The learned potential slightly favours polar forms. Of the first 135 cells that were searched again from another seed, two ended lower, by 1 and 4 meV per formula unit. "], "static_permittivity_normal_to_the_film": {"r²SCAN+rVV10": 27.5, "PBEsol": 29.4, "LDA": 27.4}, "static_permittivity_along_a_b_c": {"r²SCAN+rVV10": [66.1, 66.1, 27.5], "PBEsol": [72.5, 72.5, 29.4], "LDA": [58.0, 58.0, 27.4]}, "mean_static_permittivity": {"r²SCAN+rVV10": 53.3, "PBEsol": 58.1, "LDA": 47.8}, "optical_permittivity_along_a_b_c": {"PBEsol on the r²SCAN+rVV10 structure": [6.89, 6.89, 6.33], "PBEsol": [6.87, 6.87, 6.32], "LDA": [6.91, 6.91, 6.31]}, "normal to the film": {"static_permittivity's_numerical_range": {"r²SCAN+rVV10": [27.4, 27.7], "PBEsol": [29.2, 29.6], "LDA": [27.2, 27.5]}, "permittivity_between_fields_of_±1_MV_per_cm": {"r²SCAN+rVV10": 27.6, "PBEsol": 29.4, "LDA": 27.3}, "polarisation_gained_in_each_field_uC_per_cm2": {"r²SCAN+rVV10": [2.35, 2.35], "PBEsol": [2.52, 2.52], "LDA": [2.33, 2.33]}, "energy_stored_in_each_field_J_per_cm3": {"r²SCAN+rVV10": [1.18, 1.18], "PBEsol": [1.26, 1.26], "LDA": [1.16, 1.16]}}, "soft_mode_along_a_b_c_per_cm": {"r²SCAN+rVV10": [227, 227, 344], "PBEsol": [214, 214, 330], "LDA": [234, 234, 349]}, "its_share_of_the_ions'_permittivity": {"r²SCAN+rVV10": [0.87, 0.87, 1.0], "PBEsol": [0.87, 0.87, 1.0], "LDA": [0.79, 0.79, 1.0]}, "the_cell's_lowest_and_highest_optical_vibration_per_cm": {"PBEsol": [68, 798]}, "gap_eV": {"r²SCAN+rVV10": 2.49, "PBEsol": 2.09, "LDA": 2.07, "HSE06": 3.64, "dielectric-dependent hybrid": 3.43}, "dielectric-dependent_hybrid's_share_of_exact_exchange": 0.149, "space_group": {"r²SCAN+rVV10": "I4_1/amd", "PBEsol": "I4_1/amd", "LDA": "I4_1/amd"}, "a_b_c_A": {"r²SCAN+rVV10": [3.796, 3.796, 9.453], "PBEsol": [3.789, 3.789, 9.479], "LDA": [3.757, 3.757, 9.403]}, "angles_deg": {"r²SCAN+rVV10": [90.0, 90.0, 90.0], "PBEsol": [90.0, 90.0, 90.0], "LDA": [90.0, 90.0, 90.0]}, "volume_per_formula_unit_A3": {"r²SCAN+rVV10": 34.05, "PBEsol": 34.02, "LDA": 33.18}, "mean_polar_shift_of_Ti_along_a_b_c_A": {"r²SCAN+rVV10": [0.0, 0.0, 0.0], "PBEsol": [0.0, 0.0, 0.0], "LDA": [0.0, 0.0, 0.0]}, "as_a_film": {"normal_along_a_b_c": [0.0, 0.0, 1.0], "electrode's_a_A": {"r²SCAN+rVV10": [3.816], "PBEsol": [3.808], "LDA": [3.772]}, "strain_of_a_that_sets_the_plane_percent": {"r²SCAN+rVV10": [0.55], "PBEsol": [0.51], "LDA": [0.4]}, "mean_stress_in_the_plane_GPa": {"r²SCAN+rVV10": 1.7, "PBEsol": 1.4, "LDA": 1.2}, "energy_over_the_stress-free_cell_meV_per_formula_unit": {"r²SCAN+rVV10": 2.0, "PBEsol": 1.5, "LDA": 1.0}}, "what_explains_them_in_r²SCAN+rVV10": {"by_element": {"Ti": {"mean_bond_A": 1.949, "shortest_bond_A": 1.937, "coordination": 6.0, "largest_shift_A": 0.0, "mean_PBEsol_born_charge_along_a_b_c_e": [6.55, 6.55, 5.77]}, "O": {"largest_shift_A": 0.01, "mean_PBEsol_born_charge_along_a_b_c_e": [-3.27, -3.27, -2.89]}}, "framework's_bonds": {"ideal": 48, "lost": 0, "new": 0}, "valence_edge": {"over_the_mean_potential_at_the_oxygen_cores_eV": 122.3, "elements'_shares": {"O": 0.97}}, "conduction_edge": {"over_the_mean_potential_at_the_oxygen_cores_eV": 124.79, "elements'_shares": {"Ti": 0.98}}}, "changes": {"from": "anatase TiO₂, as a (001) film at 0% biaxial strain", "1000 over the static permittivity normal to the film": {"r²SCAN+rVV10": 0.3, "PBEsol": 0.2, "LDA": 0.0, "methods_agree_on_the_sign": "too close to tell"}, "1000 over the mean static permittivity": {"r²SCAN+rVV10": -2.1, "PBEsol": -2.0, "LDA": -1.5, "methods_agree_on_the_sign": "yes"}, "the permittivity between fields of ±1 MV/cm normal to the film": {"r²SCAN+rVV10": -0.2, "PBEsol": -0.2, "LDA": -0.1, "methods_agree_on_the_sign": "too close to tell"}, "the gap, in eV": {"r²SCAN+rVV10": -0.06, "PBEsol": -0.05, "LDA": -0.04, "HSE06": -0.05, "dielectric-dependent hybrid": -0.07, "methods_agree_on_the_sign": "yes"}}, "r²SCAN+rVV10_structure": {"cell_A": [[3.796, 3.796, 0.0], [3.796, -3.796, 0.0], [0.0, 0.0, -9.453]], "fractional_positions": {"Ti": "0.0000 0.5000 0.5000; 0.5000 0.0000 0.5000; 0.2500 0.2500 0.2500; 0.0000 0.0000 0.0000; 0.2500 0.7500 0.7500; 0.7500 0.2500 0.7500; 0.7500 0.7500 0.2500; 0.5000 0.5000 0.0000", "O": "0.0000 0.5000 0.2910; 0.0000 0.5000 0.7090; 0.0000 0.0000 0.7910; 0.5000 0.0000 0.2910; 0.2500 0.2500 0.0410; 0.2500 0.2500 0.4590; 0.5000 0.0000 0.7090; 0.0000 0.0000 0.2090; 0.2500 0.7500 0.5410; 0.2500 0.7500 0.9590; 0.5000 0.5000 0.7910; 0.7500 0.2500 0.5410; 0.7500 0.7500 0.0410; 0.7500 0.7500 0.4590; 0.7500 0.2500 0.9590; 0.5000 0.5000 0.2090"}}, "run_times": ["a search with the learned potential PET-MAD, 3 runs (20 to 24 atoms): 60 to 84 s each on 16 vCPUs (AMD EPYC).", "PBEsol relaxation in VASP, 5 runs (20 to 24 atoms): 81 to 4,984 s each on 16 vCPUs (AMD EPYC, Intel Xeon).", "PBEsol forces on displaced atoms in VASP, 2 runs (24 atoms): 390 to 558 s each on 16 vCPUs (AMD EPYC).", "r²SCAN+rVV10 relaxation in VASP, 3 runs (20 to 24 atoms): 640 to 2,791 s each on 16 vCPUs (AMD EPYC, Intel Xeon).", "PBEsol permittivity and Born charges by perturbation theory in VASP, 3 runs (24 atoms): 568 to 895 s each on 16 vCPUs (AMD EPYC, Intel Xeon).", "r²SCAN+rVV10 forces on displaced atoms in VASP, 2 runs (24 atoms): 898 to 1,175 s each on 16 vCPUs (AMD EPYC).", "r²SCAN+rVV10 relaxation under constant forces in VASP (24 atoms): 688 s on 16 vCPUs (AMD EPYC).", "r²SCAN+rVV10 levels on a fine mesh in VASP (24 atoms): 555 s on 16 vCPUs (AMD EPYC).", "PBEsol relaxation under constant forces in VASP (24 atoms): 147 s on 16 vCPUs (AMD EPYC).", "PBEsol levels on a fine mesh in VASP, 3 runs (24 atoms): 176 to 265 s each on 16 vCPUs (AMD EPYC, Intel Xeon).", "LDA relaxation in VASP, 3 runs (20 to 24 atoms): 190 to 1,035 s each on 16 vCPUs (AMD EPYC, Intel Xeon).", "LDA forces on displaced atoms in VASP, 2 runs (24 atoms): 302 to 318 s each on 16 vCPUs (AMD EPYC).", "LDA permittivity and Born charges by perturbation theory in VASP (24 atoms): 584 s on 16 vCPUs (AMD EPYC).", "LDA relaxation under constant forces in VASP (24 atoms): 111 s on 16 vCPUs (AMD EPYC).", "LDA levels on a fine mesh in VASP (24 atoms): 232 s on 16 vCPUs (AMD EPYC).", "HSE06 single point in VASP, 2 runs (24 atoms): 485 to 652 s each on 32 vCPUs (AMD EPYC).", "dielectric-dependent hybrid single point in VASP (24 atoms): 558 s on 32 vCPUs (AMD EPYC)."]}